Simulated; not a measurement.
{"formula": "Ba2CoF6", "space_group": "I4/mmm", "property": "magnetic ground state among collinear orders", "method": {"name": "r²SCAN+U (U = 2.3 eV on Co)", "program": "dft", "known_error": "On oxides and halides with a U in our tests, it told rightly whether a magnet has a net moment or is an antiferromagnet in 158 of 184, missed measured ordered moments by 0.3 μB on average, and gave an order to 10 of 11 that really have none."}, "notes": ["The moments are spins alone, and a site's is that within a sphere whose radius is about 0.4 of its atom's shortest bond.", "A label such as F3 counts that element's sites, in the structure's order.", "In our tests on five chlorides and bromides, the gap in r²SCAN with a U was up to 1.5 eV too narrow. We have tested no fluoride, whose gap may be several eV too narrow."], "caution": "Some of these results are doubtful; see the notes after them.", "structure": {"cell": {"a": 4.116, "c": 16.069}, "sites": [["Ba", "4e", 0, 0, 0.3491], ["Co", "2a", 0, 0, 0], ["F", "4c", 0, 0.5, 0], ["F", "4d", 0, 0.5, 0.25], ["F", "4e", 0, 0, 0.1221]], "relaxed_in": "r²SCAN+U (U = 2.3 eV on Co)", "starting_structure": "a calculated one from the Materials Project"}, "values": {"magnetic_order": "antiferromagnetic", "kind_of_order_is_decided_in_this_method": true, "net_moment_μB_per_formula_unit": 0.0, "site_moments_μB": {"Co": [2.59, -2.59], "F3": [0.04, -0.04]}, "list_of_orders": [{"order": "the ground state's order (spins opposed in all of the Co–Co pairs at 4.12 Å, none at 5.83 Å and all at 8.54 Å)", "energy_meV_per_magnetic_atom": -36}, {"order": "spins opposed in all of the Co–Co pairs at 4.12 Å, none at 5.83 Å and none at 8.54 Å", "energy_meV_per_magnetic_atom": -36}, {"order": "spins opposed in half of the Co–Co pairs at 4.12 Å, half at 5.83 Å and all at 8.54 Å", "energy_meV_per_magnetic_atom": -18.3}, {"order": "spins opposed in half of the Co–Co pairs at 4.12 Å, all at 5.83 Å and all at 8.54 Å", "energy_meV_per_magnetic_atom": -18.3}, {"order": "parallel spins", "energy_meV_per_magnetic_atom": 0}]}, "ground_state": {"method": "r²SCAN+U", "program": "dft", "energy_above_hull_meV_per_atom": 7}, "notes_on_the_results": {"notes": ["By their coarse meshes of k-points, the list's energies can be several meV off.", "Another structure of this formula, one built by analogy with a form of Ba₂CuF₆, in space group Cmce, lies 5 meV per atom below the crystal.", "Spins are opposed in all of the Co–Co pairs at 4.12 Å and in none at 5.82 Å. The spins form alternating (110) layers, 2.9 Å apart. The pairs that F bridges at over 140° are Co–F–Co at 4.12 Å (180°), all opposed.", "This is the lowest state found from nine collinear starts. The list's distances and energies, per Co, are from rougher runs with fewer k-points, on the structure relaxed from parallel spins. With the two compared states relaxed and with the full k-points, this state lies 36 meV per Co below parallel spins. The list leaves out further states, from −18.3 up.", "The electrons with a U may settle in several states, and this is the lowest that a search found in this cell. The orbitals with a U have less symmetry than the starting structure, and the atoms were free to follow. A run that starts from free atoms' orbitals, with high parallel spins, ends instead in a metal. Before DFT's relaxation, which may have begun from a structure that a learned potential had relaxed, that lies 99 meV per atom above the lowest state that a search of the orbitals finds."]}}